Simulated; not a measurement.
{"formula": "GdCrB4", "space_group": "Pbam", "property": "magnetic ground state among collinear orders", "method": {"name": "r²SCAN", "program": "dft", "known_error": "On metals of V to Ni other than oxides and halides in our tests, it told rightly whether a magnet has a net moment or is an antiferromagnet in 82 of 96, made strong magnets' net moments 14% too large on average, and gave moments to 13 of 22 that have no magnetic order. Its competing phases and elements may have used one too. Put on one zero, their energies agreed within 0.13 meV per atom in nine of ten, but about one magnetic run in fifty ended in another state."}, "notes": ["The moments are spins alone, and a site's is that within a sphere whose radius is about 0.4 of its atom's shortest bond.", "A label such as B3 counts that element's sites, in the structure's order.", "r²SCAN can give a metal moments that are too large, or that the real one lacks, and can choose the wrong order."], "caution": "Some of these results are doubtful; see the notes after them.", "values": {"magnetic_order": "antiferromagnetic", "kind_of_order_is_decided_in_this_method": false, "net_moment_μB_per_formula_unit": 0.0, "site_moments_μB": {"Gd": [6.95, -6.95], "Cr": [1.7, -1.7], "B3": [0.03, -0.03], "B4": [0.03, -0.03]}, "list_of_orders": [{"order": "the ground state's order (spins opposed in all of the Cr–Cr pairs at 2.43 Å, none at 3.48 Å, all at 4.88 Å, all of the Gd–Gd pairs at 3.75 Å, 2/3 of the Cr–Gd pairs at 3.08 Å and none at 3.10 Å)", "energy_meV_per_magnetic_atom": -139}, {"order": "spins opposed in all of the Cr–Cr pairs at 2.43 Å, none at 3.48 Å, all at 4.88 Å, none of the Gd–Gd pairs at 3.75 Å, half of the Cr–Gd pairs at 3.08 Å and half at 3.10 Å", "energy_meV_per_magnetic_atom": -138}, {"order": "spins opposed in all of the Cr–Cr pairs at 2.43 Å, none at 3.48 Å, all at 4.88 Å, all of the Gd–Gd pairs at 3.75 Å, 1/3 of the Cr–Gd pairs at 3.08 Å and all at 3.10 Å", "energy_meV_per_magnetic_atom": -137}, {"order": "Cr opposed to Gd (spins opposed in none of the Cr–Cr pairs at 2.43 Å, none at 3.48 Å, none at 4.88 Å, none of the Gd–Gd pairs at 3.75 Å, all of the Cr–Gd pairs at 3.08 Å and all at 3.10 Å) (0.9 μB on Cr)", "energy_meV_per_magnetic_atom": -36}, {"order": "parallel spins (0.7 μB on Cr)", "energy_meV_per_magnetic_atom": 0}]}, "structure": {"cell": {"a": 5.974, "b": 11.537, "c": 3.484}, "sites": [["Gd", "4g", 0.1237, 0.1514, 0], ["Cr", "4g", 0.126, 0.4174, 0], ["B", "4h", 0.025, 0.6905, 0.5], ["B", "4h", 0.1125, 0.5463, 0.5], ["B", "4h", 0.1388, 0.9677, 0.5], ["B", "4h", 0.219, 0.8158, 0.5]], "relaxed_in": "r²SCAN", "starting_structure": "a calculated one from the Materials Project"}, "ground_state": {"method": "r²SCAN", "program": "dft", "energy_above_hull_meV_per_atom": 0}, "notes_on_the_results": {"notes": ["By their coarse meshes of k-points, the list's energies can be several meV off.", "The magnetic order is undecided, since the lowest states are too close to rank with confidence. One of them has a net moment of 3.5 μB per formula unit, and the values are for another. Cr spins are opposed in all of the Cr–Cr pairs at 2.43 Å and in none at 3.48 Å. Gd spins are parallel out to 3.48 Å, and opposed in all of the Gd–Gd pairs at 3.75 Å and in all at 3.79 Å.", "This is the lowest state found from 67 collinear starts. The list's distances and energies, per Gd or Cr atom, are from rougher runs with fewer k-points, on one structure close to the final one. With the two compared states relaxed and with the full k-points, this state lies 126 meV per Gd or Cr atom below parallel spins. The list leaves out further states, from −118 up."]}}